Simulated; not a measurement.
{"material": "amorphous Sn₆₄Mg₂₉Ga₇ oxide", "nominal_atomic_percent": {"Ga": 2.62, "Mg": 10.84, "O": 62.62, "Sn": 23.93}, "how_its_cells_were_made": "The learned potential PET-MAD-S 1.6 cooled 6 melts of about 99 atoms (starting temperature 3100 to 3800 K) at 69 to 220 K/ps, with its pressure corrected to DFT's, to 45% of their starting temperature, and then to 300 K in a few ps. VASP, in r²SCAN+rVV10 without spin, then relaxed each glass's atoms and volume at 0 K. Springs kept the hot anions from pairing. So fast a quench leaves more disorder than a real glass has, and the composition may really crystallise or unmix.", "cells": 6, "density": {"method": "The volume that VASP's r²SCAN+rVV10 gave after the learned potential's quench.", "known_error": "It was 4% from the measured density (root mean square) in 45 oxide glasses and dense films.", "g_per_cm3": 5.79}, "thermal_conductivity": {"method": "Calculated by the harmonic theory of Allen and Feldman, in r²SCAN+rVV10 without spin, by our plane-wave PAW DFT code. That relaxed each cell's atoms again at its volume, to 0.003 eV/Å, and found its force constants by perturbation theory, at 500 eV and Γ. They were interpolated to 4×4×4 wavevectors, with the long-ranged forces of the Born charges. A mode's diffusivity sums its couplings to the others by the heat flux, and we gave that sum's delta function a Gaussian's standard deviation of 1.2 meV, which is four spacings of the lower half of the modes. The modes have Bose–Einstein statistics, and the structure is frozen at every temperature. Anharmonicity, the long free paths of sound waves, any electrons' heat and a film's interfaces are left out.", "known_error": "It usually reads low, and it failed its check on films. For about 55 bulk oxide glasses at room temperature, it gave a median 0.8 of the measured value, and 0.65 to 1.1 for eight in ten. About a quarter of those were measured as diffusivities, which we multiplied by our own heat capacities. For 19 oxide and nitride films the median was 0.8 too, but that range was 0.5 to 1.6, and it predicted the changes between one laboratory's films no better than assuming none. In–Zn and In–Ga–Zn oxides read 0.45 to 0.75, and no oxide of Hf or Zr could be checked. Other temperatures are nearly unchecked, and the cold values can be much lower still, as Si₃N₄'s was at 100 K.", "numerical_tests": "In tests on three to fourteen oxide cells each, other k-points, a higher cutoff or HSE06 moved the value at 300 K by under 2%. Twice the atoms moved Al₂O₃'s by 2%, and SiO₂'s by −1 ± 8%. VASP's force constants, with our own sum, agreed within 3% in two cells.", "at_300_k_w_per_m_k": 0.854, "its_standard_error_over_the_cells": 0.01, "by_cell_at_300_k_w_per_m_k": {"1": 0.823, "2": 0.878, "3": 0.843, "4": 0.837, "5": 0.847, "6": 0.895}, "thermal_diffusivity_at_300_k_mm2_per_s": 0.339, "by_temperature_w_per_m_k": {"100 K": 0.436, "150 K": 0.6, "200 K": 0.716, "250 K": 0.797, "300 K": 0.854, "400 K": 0.924, "500 K": 0.962, "600 K": 0.985}}, "minimum_thermal_conductivity": {"method": "Cahill and Pohl's formula, for comparison, with the speeds of sound from Voigt's averages of VASP's r²SCAN+rVV10 elastic constants. For those a learned potential proposed how the ions follow a strain.", "known_error": "For about 75 oxides and nitrides, the value at 300 K was a median 1.0 times the measured one, and 0.7 to 1.6 for eight in ten. Such cells' Young's moduli average about a fifth under the measured ones, so the speeds are probably a tenth low.", "longitudinal_and_transverse_speeds_km_per_s": [5.56, 2.94], "at_300_k_w_per_m_k": 1.0, "at_high_temperature_w_per_m_k": 1.2}, "thermodynamics": {"method": "Our harmonic sums over the same r²SCAN+rVV10 modes of our DFT code, at constant volume.", "known_error": "They weren't checked against measurements. They leave out anharmonicity, expansion, the glass transition and the configurational entropy.", "heat_capacity_j_per_g_k": {"100 K": 0.17, "150 K": 0.264, "200 K": 0.338, "250 K": 0.394, "300 K": 0.435, "400 K": 0.488, "500 K": 0.517, "600 K": 0.535}, "vibrational_entropy_at_300_k_j_per_k_and_mole_of_atoms": 18.8, "zero_point_energy_mev_per_atom": 69.8}, "vibrations": {"method": "Our sums over the same harmonic r²SCAN+rVV10 modes and Allen–Feldman diffusivities of our DFT code, with the cells pooled. A participation ratio is 1 where all atoms share a mode's energy equally.", "known_error": "They weren't checked against measurements. In four cells of various glasses, VASP's wavenumbers agreed within about 5 cm⁻¹ (root mean square). So small a cell describes the lowest band poorly, and overstates a localised mode's participation ratio.", "columns": ["per cent of the modes", "their mean diffusivity in mm²/s", "per cent of the conductivity at 300 K", "their mean participation ratio at Γ", "per cent of the infrared intensity at Γ, by the Born charges of every cell"], "by_wavenumber_per_cm": {"0 to 50": [1.0, 1.296, 5.0, 0.1, 0.1], "50 to 100": [6.1, 0.579, 13.8, 0.25, 1.0], "100 to 150": [9.1, 0.461, 16.0, 0.3, 1.8], "150 to 200": [9.1, 0.404, 13.6, 0.38, 3.4], "200 to 250": [9.1, 0.346, 11.2, 0.4, 6.7], "250 to 300": [8.1, 0.304, 8.4, 0.4, 8.1], "300 to 350": [7.3, 0.264, 6.2, 0.37, 8.0], "350 to 400": [6.9, 0.227, 4.8, 0.33, 9.1], "400 to 450": [6.6, 0.229, 4.3, 0.32, 9.8], "450 to 500": [6.7, 0.256, 4.5, 0.3, 15.0], "500 to 550": [6.2, 0.259, 3.8, 0.29, 11.4], "550 to 600": [6.2, 0.244, 3.3, 0.27, 9.1], "600 to 650": [5.4, 0.209, 2.2, 0.23, 5.9], "650 to 700": [5.0, 0.191, 1.7, 0.18, 5.1], "700 to 750": [3.7, 0.142, 0.8, 0.12, 3.0], "750 to 800": [2.8, 0.093, 0.4, 0.07, 2.0], "800 to 850": [0.6, 0.024, 0.0, 0.03, 0.5], "850 to 900": [0.2, 0.003, 0.0, 0.02, 0.1]}}, "dielectric_response": {"method": "Perturbation theory in r²SCAN+rVV10 by our DFT code, on a shifted 2×2×2 mesh, with the ions' part from the harmonic modes at Γ. One soft mode can dominate that part in a cell, so these are medians over every cell.", "known_error": "These weren't themselves checked against measurements. In 356 oxide cells both constants were a median 2% above those of a method in VASP, whose static constant erred by about 25% against measured oxides. That one was 1.6 to 1.8 times too high for five of nine films with much La or Zr, and only 0.4 to 0.6 of the four highest measured constants, those of Nb₂O₅, SrTa₂O₆, LaLuO₃ and a bismuth borate.", "electronic_dielectric_constant": 3.92, "static_dielectric_constant": 13.7, "mean_born_charges_e": {"Ga": 3.01, "Mg": 2.12, "O": -2.02, "Sn": 3.98}}, "notes_on_the_results": {"remarks": ["1 of the 6 melts showed Bragg peaks at first, and ended amorphous only when cooled again, faster."]}, "run_times": ["r²SCAN+rVV10 relaxation, perturbation theory with a field and Allen–Feldman sums in our DFT code, 6 runs (99 atoms): 500 to 623 s each on 16 vCPUs (AMD EPYC)."]}